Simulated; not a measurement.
{"formula": "K2AgYCl6", "space_group": "P2_1/c", "property": "Bader charges", "method": {"name": "r²SCAN+rVV10, with Bader's analysis of the density", "program": "our DFT code", "known_error": "In our tests on over 100 crystals, our DFT code's and VASP's mean charges of an element differed by 0.01 e in the median, and by about 0.3 e at most, in perchlorates, where our DFT code's match a calculation with all the electrons."}, "notes": ["A Bader charge is not an oxidation state: in a salt it's usually smaller, and in an alloy it also counts how the atoms share the space.", "Our own script averages the atoms' charges, and gives any maximum of the density on a bond between two like atoms of a non-metal or metalloid to those atoms.", "The remaining notes are on the crystal's structure and ground state.", "r²SCAN+rVV10 puts Cu's and Ag's filled d levels too high, so such a compound's gap is typically 1 to 2 eV too narrow, and can close."], "values": {"mean_charges_e": {"K": 0.87, "Ag": 0.65, "Y": 2.16, "Cl": -0.76}, "mean_basin_volumes_Å3": {"K": 20.9, "Ag": 19.3, "Y": 13.8, "Cl": 32.5}}, "structure": {"cell": {"a": 7.039, "b": 7.545, "c": 12.23, "beta": 123.69}, "sites": [["K", "4e", 0.2179, 0.0816, 0.7485], ["Ag", "2a", 0, 0, 0], ["Y", "2d", 0.5, 0, 0.5], ["Cl", "4e", 0.1438, 0.187, 0.45], ["Cl", "4e", 0.2677, 0.703, 0.4492], ["Cl", "4e", 0.357, 0.0255, 0.2515]], "relaxed_in": "r²SCAN+rVV10", "starting_structure": "a calculated one from the Alexandria database"}, "ground_state": {"method": "r²SCAN+rVV10", "program": "our DFT code", "energy_above_hull_meV_per_atom": 23, "magnetic_order": "none"}, "run_times": {"this_property": ["Our DFT code, r²SCAN+rVV10 single point with Bader charges (20 atoms, 72 k-points): 9 s on 16 vCPUs (AMD EPYC)."]}}